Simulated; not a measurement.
{"material": "amorphous Y₂O₃ on monolayer MoTe₂", "family": "amorphous insulators on monolayer channels", "design": {"channel": "MoTe2", "host": "Y", "guest": null, "share": 0.2, "nitrogen": 0}, "what": "one periodic stack of amorphous Y₂O₃ and monolayer MoTe₂, with two interfaces", "formula": "Mo12Y54H8O85Te24", "method": "A stack is periodic, with one perfect trigonal prismatic sheet of 12 formula units between the two faces of a film of the insulator. The film was melted and quenched alone by the learned potential PET-MAD, with every mass set to 25 u, and four hydrogens on each face, which extra anions balance (two H₂O in an oxide). Restraints kept it within 21 Å, the anions apart, and each hydrogen on an anion near its face. That potential, with D3's dispersion, laid the sheet on the film and set the stack's height. Then r²SCAN+rVV10 relaxed its atoms for up to about eight steps at Γ, and r²SCAN at one other k-point lined up the sheet and the film's middle by the potentials at their atoms. The insulator's edges are medians over 6 cells of the glass alone, which PET-MAD quenched and r²SCAN relaxed. They are from PBE0 with 1/ε∞ of exact exchange, in one snapshot of PET-MAD's zero-point and 300 K vibrations. The sheet is cut from the 2H crystal, as r²SCAN+rVV10 relaxes that. Its edges are the free sheet's in HSE06, each moved as spin–orbit coupling moves r²SCAN's. The code is our DFT code, but for the crystal, the spin–orbit shifts and the glass's ε∞, which are VASP's.", "check_against_measurements": {"summary": "This method failed its check, against 20 barriers for holes by photoemission on MoS₂ and WS₂ of one or more layers. A change of insulator was 1.31 eV off (root mean square), where 0.5 was allowed and predicting no change gives 1.28. The values were 1.0 eV off, and the worst, one each of TiO₂ and ZnO, 2.5 eV. Three changes of channel on silica were 0.95 eV off, against 0.57. Six conduction edges by internal photoemission were from 0.4 eV too low to 1.4 eV too high. These figures are from before hydrogen was tethered to the anions in the melt. The channel's gap, which the barrier for electrons subtracts, is unchecked, as are the density, the permittivity and the bonds.", "properties": {}}, "caveats": ["The barriers rest on the dipoles of the film's faces, which the potential and the assumed amount of hydrogen set, and the standard errors leave that out. The potential feels no long-range field, and nothing keeps a film unpolarised. So a stack's barriers are for the film's middle, between faces whose own can differ by 2 eV. An insulator that is grown on a sheet may meet it quite differently, and its screening of the sheet's gap isn't included.", "A stack has a gap if r²SCAN gives it over 0.3 eV at its one k-point. The others are averaged in, and the mean is unsound if they are the majority.", "By our own rule, a cell is partly crystallised if its cations' strongest Bragg peak is over half a perfect crystal's. Glassy ones have 0.15 to 0.4 of it, and some lie between.", "The hybrid's gaps of these glasses can miss those of real films by about 2 eV either way. Silica's is 9.9 eV against a measured 8.9 (Afanas'ev and Stesmans, 2000).", "The quick quench leaves defects in some films, such as molecules of water, or silicon with under four anions."], "this_stack": {"electron_barrier_ev": 2.288, "hole_barrier_ev": 1.802, "r2scan_gap_at_one_k_point_ev": 1.49}, "mean_of_all_stacks": {"electron_barrier_ev": 2.704, "hole_barrier_ev": 1.387, "percent_with_a_gap": 100.0}, "partly_crystallised": false, "strongest_bragg_peak_of_the_cations": 0.457, "closest_pair_across_without_hydrogen": {"atoms": "Te–O", "angstrom": 3.06}, "hydrogens_on_no_anion": 0, "oxygens_with_two_or_more_hydrogens": 0, "quench_ps": 15.0, "structure_from_learned_potential": {"lattice_angstrom": [[12.271, 0.0, 0.0], [-6.135, 10.627, 0.0], [0.0, 0.0, 25.033]], "sites_fractional": [["Mo", 0.1735, 0.6753, 0.0708], ["Te", 0.8392, 0.339, 0.9985], ["Te", 0.8415, 0.3379, 0.1412], ["Mo", 0.3417, 0.0061, 0.0721], ["Te", 0.0051, 0.6721, 0.9994], ["Te", 0.0072, 0.6707, 0.144], ["Mo", 0.1746, 0.1744, 0.071], ["Te", 0.8416, 0.8404, 0.0028], ["Te", 0.8427, 0.8425, 0.1448], ["Mo", 0.3414, 0.5041, 0.0705], ["Te", 0.0071, 0.1716, 0.9988], ["Te", 0.0102, 0.1772, 0.1426], ["Mo", 0.5066, 0.8418, 0.0731], ["Te", 0.175, 0.5086, 0.998], ["Te", 0.179, 0.5099, 0.1391], ["Mo", 0.5076, 0.3404, 0.0717], ["Te", 0.1744, 0.0051, 0.0007], ["Te", 0.1747, 0.008, 0.1436], ["Mo", 0.6759, 0.6727, 0.0734], ["Te", 0.341, 0.338, 0.9985], ["Te", 0.3399, 0.3393, 0.1435], ["Mo", 0.8422, 0.0092, 0.0727], ["Te", 0.5092, 0.6735, 0.0038], ["Te", 0.5067, 0.6723, 0.144], ["Mo", 0.6737, 0.1712, 0.0706], ["Te", 0.34, 0.8396, 0.9999], ["Te", 0.3391, 0.8395, 0.1442], ["Mo", 0.8398, 0.5061, 0.0715], ["Te", 0.5072, 0.1724, 0.9995], ["Te", 0.509, 0.1734, 0.1428], ["Mo", 0.008, 0.8386, 0.073], ["Te", 0.674, 0.5071, 0.9998], ["Te", 0.674, 0.5052, 0.1445], ["Mo", 0.0086, 0.3402, 0.0693], ["Te", 0.6751, 0.0044, 0.0001], ["Te", 0.6751, 0.0079, 0.1444], ["Y", 0.9346, 0.8951, 0.6332], ["Y", 0.5848, 0.62, 0.6983], ["Y", 0.8264, 0.4603, 0.385], ["O", 0.8579, 0.8456, 0.5512], ["Y", 0.4634, 0.2809, 0.3966], ["Y", 0.9261, 0.7572, 0.3651], ["Y", 0.1735, 0.6896, 0.5938], ["Y", 0.0525, 0.348, 0.4234], ["O", 0.6336, 0.1914, 0.798], ["O", 0.8895, 0.017, 0.6813], ["O", 0.4477, 0.3935, 0.8413], ["O", 0.8832, 0.6337, 0.4437], ["Y", 0.1853, 0.7734, 0.7206], ["Y", 0.2966, 0.8648, 0.8514], ["Y", 0.1422, 0.0242, 0.7805], ["O", 0.3208, 0.1564, 0.4611], ["O", 0.793, 0.758, 0.7965], ["O", 0.9844, 0.8425, 0.8874], ["O", 0.7228, 0.5692, 0.5292], ["Y", 0.0029, 0.8427, 0.4958], ["O", 0.9574, 0.4587, 0.447], ["Y", 0.7695, 0.9281, 0.3838], ["O", 0.8507, 0.3613, 0.7049], ["O", 0.9406, 0.2349, 0.4934], ["O", 0.0371, 0.6449, 0.6648], ["O", 0.5335, 0.6635, 0.496], ["O", 0.2954, 0.0529, 0.8414], ["O", 0.5936, 0.8216, 0.7079], ["O", 0.8119, 0.1135, 0.7669], ["O", 0.4953, 0.9441, 0.8867], ["O", 0.1036, 0.4137, 0.3378], ["Y", 0.4868, 0.3321, 0.665], ["Y", 0.1908, 0.1642, 0.5394], ["O", 0.2175, 0.5346, 0.4457], ["O", 0.4022, 0.1459, 0.7021], ["Y", 0.7778, 0.9149, 0.7524], ["O", 0.0683, 0.6915, 0.5234], ["O", 0.2307, 0.3156, 0.4081], ["O", 0.7807, 0.5197, 0.8352], ["Y", 0.499, 0.8443, 0.6299], ["Y", 0.331, 0.4668, 0.6154], ["O", 0.7081, 0.3169, 0.5128], ["O", 0.6533, 0.7132, 0.8938], ["O", 0.1964, 0.191, 0.2953], ["O", 0.0262, 0.2942, 0.6615], ["Y", 0.9144, 0.2603, 0.2972], ["Y", 0.9926, 0.2057, 0.8182], ["O", 0.5074, 0.4638, 0.594], ["O", 0.5971, 0.7172, 0.3854], ["O", 0.6017, 0.0596, 0.6609], ["O", 0.6534, 0.48, 0.7082], ["O", 0.5136, 0.4316, 0.4577], ["Y", 0.1183, 0.5198, 0.8413], ["Y", 0.6874, 0.6324, 0.4466], ["O", 0.2986, 0.8682, 0.6489], ["O", 0.174, 0.2107, 0.7593], ["O", 0.8953, 0.4699, 0.3023], ["O", 0.3709, 0.8063, 0.554], ["O", 0.1202, 0.6907, 0.8753], ["Y", 0.8202, 0.1621, 0.6786], ["Y", 0.9679, 0.6908, 0.8296], ["O", 0.7619, 0.7242, 0.6507], ["O", 0.028, 0.4209, 0.2381], ["O", 0.9656, 0.0087, 0.8045], ["Y", 0.6865, 0.075, 0.8476], ["O", 0.2736, 0.2274, 0.6245], ["O", 0.6427, 0.8845, 0.5679], ["Y", 0.5609, 0.3703, 0.5353], ["O", 0.4312, 0.1482, 0.5682], ["O", 0.7268, 0.9922, 0.4609], ["O", 0.0987, 0.9415, 0.3412], ["O", 0.6366, 0.882, 0.8217], ["O", 0.1688, 0.8827, 0.4417], ["O", 0.5494, 0.0528, 0.4996], ["O", 0.7127, 0.212, 0.2699], ["O", 0.4639, 0.4063, 0.3342], ["O", 0.3865, 0.4347, 0.6963], ["Y", 0.6498, 0.6906, 0.5723], ["Y", 0.4353, 0.7416, 0.7646], ["O", 0.8504, 0.0747, 0.8815], ["Y", 0.1429, 0.6676, 0.4456], ["O", 0.6057, 0.9498, 0.3496], ["O", 0.0627, 0.671, 0.3633], ["Y", 0.0076, 0.3371, 0.5744], ["O", 0.6439, 0.2848, 0.3987], ["Y", 0.3425, 0.0046, 0.4989], ["Y", 0.6266, 0.1662, 0.5809], ["Y", 0.0777, 0.4801, 0.7015], ["O", 0.9687, 0.0894, 0.363], ["Y", 0.1079, 0.1733, 0.6747], ["O", 0.6479, 0.3402, 0.6174], ["O", 0.4055, 0.5927, 0.3079], ["Y", 0.8081, 0.38, 0.7922], ["O", 0.1307, 0.8431, 0.7885], ["Y", 0.5101, 0.0746, 0.7355], ["O", 0.3374, 0.684, 0.8446], ["O", 0.9124, 0.1173, 0.2525], ["Y", 0.5978, 0.6094, 0.3176], ["O", 0.017, 0.5661, 0.7768], ["Y", 0.2825, 0.0353, 0.6328], ["Y", 0.1323, 0.0952, 0.4047], ["O", 0.924, 0.3391, 0.843], ["O", 0.1795, 0.5184, 0.6115], ["Y", 0.8345, 0.888, 0.8706], ["Y", 0.6395, 0.5802, 0.8326], ["Y", 0.8726, 0.5151, 0.5158], ["Y", 0.2798, 0.3923, 0.3254], ["Y", 0.1169, 0.5837, 0.2992], ["O", 0.4137, 0.0893, 0.3541], ["O", 0.8222, 0.8277, 0.313], ["Y", 0.5229, 0.8532, 0.4946], ["O", 0.8573, 0.83, 0.4285], ["Y", 0.3568, 0.4826, 0.4705], ["O", 0.2881, 0.7674, 0.3083], ["O", 0.042, 0.0466, 0.4806], ["Y", 0.8172, 0.491, 0.6577], ["Y", 0.2526, 0.8968, 0.3595], ["Y", 0.6061, 0.1248, 0.3428], ["O", 0.8118, 0.1685, 0.5876], ["O", 0.0219, 0.1004, 0.589], ["O", 0.4986, 0.6001, 0.7797], ["O", 0.357, 0.8148, 0.424], ["O", 0.3807, 0.8917, 0.7699], ["O", 0.1113, 0.9819, 0.6865], ["O", 0.243, 0.3691, 0.536], ["O", 0.1708, 0.9651, 0.5558], ["Y", 0.3125, 0.4052, 0.7817], ["Y", 0.9863, 0.0129, 0.2862], ["Y", 0.4397, 0.7629, 0.3545], ["Y", 0.7467, 0.1917, 0.4615], ["O", 0.2706, 0.655, 0.7145], ["O", 0.1395, 0.4177, 0.7709], ["O", 0.8278, 0.2366, 0.3785], ["O", 0.1801, 0.3594, 0.8629], ["Y", 0.854, 0.0281, 0.5323], ["O", 0.4875, 0.6587, 0.6268], ["O", 0.9289, 0.4592, 0.5881], ["O", 0.7303, 0.5735, 0.363], ["Y", 0.5117, 0.7748, 0.8882], ["H", 0.2604, 0.1718, 0.2846], ["H", 0.69, 0.17, 0.2358], ["H", 0.8423, 0.4354, 0.2714], ["H", 0.0746, 0.3918, 0.2176], ["H", 0.4247, 0.3392, 0.8718], ["H", 0.2092, 0.3481, 0.897], ["H", 0.3662, 0.1315, 0.8523], ["H", 0.0449, 0.8692, 0.9158]]}, "structure_after_r2scan": {"lattice_angstrom": [[12.271, 0.0, 0.0], [-6.135, 10.627, 0.0], [0.0, 0.0, 25.033]], "sites_fractional": [["Mo", 0.1925, 0.7285, 0.0671], ["Te", 0.8557, 0.3953, 0.9943], ["Te", 0.8575, 0.3923, 0.139], ["Mo", 0.3552, 0.06, 0.0672], ["Te", 0.0226, 0.7242, 0.997], ["Te", 0.0243, 0.7258, 0.1396], ["Mo", 0.1892, 0.2266, 0.0663], ["Te", 0.8566, 0.893, 0.9976], ["Te", 0.8565, 0.8945, 0.1397], ["Mo", 0.3558, 0.5593, 0.0662], ["Te", 0.0218, 0.2264, 0.994], ["Te", 0.0238, 0.2283, 0.1376], ["Mo", 0.5222, 0.897, 0.0666], ["Te", 0.1905, 0.5616, 0.9938], ["Te", 0.1922, 0.5622, 0.1374], ["Mo", 0.5235, 0.3952, 0.0673], ["Te", 0.1878, 0.0582, 0.9951], ["Te", 0.1895, 0.0613, 0.1394], ["Mo", 0.6904, 0.7249, 0.0678], ["Te", 0.3567, 0.393, 0.9945], ["Te", 0.3549, 0.3935, 0.1387], ["Mo", 0.8564, 0.0616, 0.0671], ["Te", 0.5244, 0.7289, 0.997], ["Te", 0.522, 0.7276, 0.138], ["Mo", 0.6904, 0.228, 0.0667], ["Te", 0.355, 0.895, 0.9943], ["Te", 0.357, 0.8953, 0.1395], ["Mo", 0.8543, 0.5585, 0.0685], ["Te", 0.5225, 0.2279, 0.9952], ["Te", 0.5234, 0.2275, 0.1385], ["Mo", 0.0234, 0.8928, 0.0682], ["Te", 0.691, 0.5603, 0.9948], ["Te", 0.6885, 0.5595, 0.1405], ["Mo", 0.0236, 0.3951, 0.0657], ["Te", 0.6902, 0.0621, 0.9945], ["Te", 0.6903, 0.0614, 0.1384], ["Y", 0.9339, 0.877, 0.6361], ["Y", 0.5696, 0.6109, 0.6985], ["Y", 0.8317, 0.4543, 0.3872], ["O", 0.8575, 0.8398, 0.5555], ["Y", 0.4691, 0.2682, 0.4008], ["Y", 0.9273, 0.7484, 0.3696], ["Y", 0.1788, 0.6781, 0.5971], ["Y", 0.0491, 0.3369, 0.4271], ["O", 0.623, 0.1602, 0.7999], ["O", 0.8885, 0.0058, 0.678], ["O", 0.4436, 0.3663, 0.8349], ["O", 0.8831, 0.6272, 0.4497], ["Y", 0.165, 0.774, 0.7145], ["Y", 0.2912, 0.8345, 0.8492], ["Y", 0.1453, 0.0148, 0.7792], ["O", 0.3142, 0.1353, 0.457], ["O", 0.7928, 0.7314, 0.7919], ["O", 0.9748, 0.8206, 0.8897], ["O", 0.7175, 0.5638, 0.5357], ["Y", 0.0024, 0.8359, 0.4991], ["O", 0.9457, 0.4412, 0.4535], ["Y", 0.7701, 0.92, 0.3866], ["O", 0.8319, 0.3431, 0.7074], ["O", 0.9365, 0.2249, 0.4969], ["O", 0.0126, 0.6426, 0.6622], ["O", 0.5367, 0.6572, 0.4991], ["O", 0.3024, 0.0319, 0.8373], ["O", 0.5709, 0.8061, 0.711], ["O", 0.8066, 0.0891, 0.7663], ["O", 0.4903, 0.8983, 0.879], ["O", 0.1025, 0.4003, 0.3421], ["Y", 0.4767, 0.3248, 0.6767], ["Y", 0.1957, 0.1567, 0.539], ["O", 0.2125, 0.5218, 0.4506], ["O", 0.3903, 0.1324, 0.7085], ["Y", 0.7732, 0.8889, 0.7476], ["O", 0.0638, 0.6756, 0.5292], ["O", 0.2253, 0.3063, 0.4117], ["O", 0.7768, 0.4941, 0.8381], ["Y", 0.494, 0.8428, 0.6304], ["Y", 0.3284, 0.4573, 0.6149], ["O", 0.6942, 0.3108, 0.5173], ["O", 0.6475, 0.6734, 0.888], ["O", 0.2015, 0.1735, 0.306], ["O", 0.0119, 0.2838, 0.6664], ["Y", 0.9241, 0.244, 0.2993], ["Y", 0.9812, 0.1743, 0.8196], ["O", 0.524, 0.4772, 0.611], ["O", 0.5947, 0.7061, 0.3897], ["O", 0.5914, 0.0509, 0.6631], ["O", 0.6373, 0.4736, 0.7231], ["O", 0.5205, 0.4246, 0.4594], ["Y", 0.1068, 0.502, 0.841], ["Y", 0.6897, 0.6247, 0.4515], ["O", 0.2984, 0.8711, 0.648], ["O", 0.1572, 0.1985, 0.7608], ["O", 0.894, 0.453, 0.3033], ["O", 0.3657, 0.8044, 0.5532], ["O", 0.1091, 0.6709, 0.8759], ["Y", 0.806, 0.145, 0.6815], ["Y", 0.958, 0.6724, 0.8288], ["O", 0.753, 0.7292, 0.6593], ["O", 0.0412, 0.4111, 0.2408], ["O", 0.9602, 0.9832, 0.8016], ["Y", 0.6797, 0.042, 0.8477], ["O", 0.2733, 0.2235, 0.6288], ["O", 0.6383, 0.8761, 0.5699], ["Y", 0.5463, 0.3708, 0.5443], ["O", 0.4216, 0.143, 0.566], ["O", 0.7244, 0.9849, 0.4629], ["O", 0.1003, 0.9284, 0.3449], ["O", 0.6612, 0.8647, 0.8219], ["O", 0.1647, 0.8618, 0.4455], ["O", 0.5476, 0.0459, 0.5022], ["O", 0.7246, 0.1974, 0.2704], ["O", 0.462, 0.3951, 0.3402], ["O", 0.3735, 0.4307, 0.7001], ["Y", 0.646, 0.6894, 0.5766], ["Y", 0.3838, 0.6952, 0.7514], ["O", 0.8507, 0.0528, 0.8821], ["Y", 0.1369, 0.6544, 0.4508], ["O", 0.6071, 0.9378, 0.3493], ["O", 0.0484, 0.6443, 0.3686], ["Y", 0.9874, 0.32, 0.5781], ["O", 0.6502, 0.2739, 0.4015], ["Y", 0.3399, 0.9889, 0.5019], ["Y", 0.6187, 0.1638, 0.5833], ["Y", 0.059, 0.4689, 0.7037], ["O", 0.9659, 0.0814, 0.3614], ["Y", 0.0967, 0.165, 0.6745], ["O", 0.6279, 0.3275, 0.6253], ["O", 0.4026, 0.5792, 0.3134], ["Y", 0.7949, 0.3518, 0.795], ["O", 0.1197, 0.828, 0.7887], ["Y", 0.4931, 0.0494, 0.7381], ["O", 0.3141, 0.6607, 0.8352], ["O", 0.9372, 0.1149, 0.2489], ["Y", 0.5965, 0.5962, 0.3235], ["O", 0.0031, 0.5467, 0.7757], ["Y", 0.2825, 0.0355, 0.6336], ["Y", 0.1337, 0.0889, 0.4053], ["O", 0.9206, 0.3152, 0.8391], ["O", 0.1696, 0.4939, 0.5983], ["Y", 0.8241, 0.8598, 0.8666], ["Y", 0.6381, 0.5478, 0.8207], ["Y", 0.8639, 0.5058, 0.5214], ["Y", 0.2772, 0.3784, 0.3288], ["Y", 0.1135, 0.5674, 0.3037], ["O", 0.4216, 0.078, 0.3554], ["O", 0.8243, 0.8182, 0.3166], ["Y", 0.5231, 0.8474, 0.4954], ["O", 0.8578, 0.8232, 0.4316], ["Y", 0.3669, 0.4805, 0.4666], ["O", 0.2819, 0.7543, 0.3135], ["O", 0.043, 0.0392, 0.4816], ["Y", 0.8032, 0.4784, 0.6626], ["Y", 0.2583, 0.8895, 0.3642], ["Y", 0.6156, 0.1169, 0.3438], ["O", 0.796, 0.1504, 0.5894], ["O", 0.0292, 0.1162, 0.5872], ["O", 0.4857, 0.5951, 0.786], ["O", 0.3592, 0.8065, 0.4262], ["O", 0.3593, 0.8594, 0.7642], ["O", 0.1104, 0.9676, 0.6881], ["O", 0.3077, 0.3668, 0.535], ["O", 0.1646, 0.9581, 0.5583], ["Y", 0.3036, 0.3903, 0.7846], ["Y", 0.9892, 0.9989, 0.2881], ["Y", 0.4396, 0.7538, 0.3562], ["Y", 0.7431, 0.1884, 0.4648], ["O", 0.2408, 0.6474, 0.6917], ["O", 0.1657, 0.4467, 0.7667], ["O", 0.8287, 0.2215, 0.3805], ["O", 0.1708, 0.3458, 0.8611], ["Y", 0.8513, 0.0211, 0.5351], ["O", 0.4723, 0.6536, 0.6278], ["O", 0.9037, 0.4357, 0.5958], ["O", 0.7335, 0.5651, 0.3667], ["Y", 0.5057, 0.7233, 0.8667], ["H", 0.2647, 0.153, 0.2951], ["H", 0.7021, 0.1542, 0.2364], ["H", 0.8398, 0.4074, 0.2737], ["H", 0.09, 0.3891, 0.2178], ["H", 0.4308, 0.3089, 0.8636], ["H", 0.1985, 0.3349, 0.8957], ["H", 0.3779, 0.1085, 0.8469], ["H", 0.0589, 0.8731, 0.9027]]}, "definitions": "The barrier for holes is the channel's valence edge less the insulator's, and that for electrons is the insulator's conduction edge less the channel's. By our own rule, the glass's valence edge passes over one filled level for every 20 anions, which in oxides usually puts it 0.2 to 0.7 eV under the highest, and with nitrogen can put it further. Its conduction edge passes over up to as many empty levels that are spread over fewer than ten atoms.", "run_times": ["r²SCAN and HSE06 on the channel in our DFT code, 2 runs (3 to 12 atoms): 17 to 235 s each on 16 vCPUs (AMD EPYC, Intel Xeon).", "melt, quench and vibrations of the glass with PET-MAD, 6 runs (100 atoms): 794 to 1,457 s each on 4 vCPUs (AMD EPYC, Intel Xeon).", "r²SCAN relaxation of the glass in our DFT code, 6 runs (100 atoms): 71 to 793 s each on 16 vCPUs (AMD EPYC, Intel Xeon).", "levels of the glass in our DFT code, once with HSE06 and twice with dielectric-dependent PBE0, 6 runs (100 atoms): 268 to 374 s each on 16 vCPUs (AMD EPYC, Intel Xeon).", "melt and quench of the film with PET-MAD, 16 runs (147 atoms): 976 to 3,776 s each on 4 vCPUs (AMD EPYC, Intel Xeon).", "relaxation of the sheet on the film with PET-MAD and D3, 16 runs (183 atoms): 474 to 769 s each on 4 vCPUs (AMD EPYC).", "r²SCAN+rVV10 relaxation of the stack in our DFT code, 15 runs (183 atoms): 103 to 216 s each on 16 vCPUs (AMD EPYC, Intel Xeon).", "r²SCAN+rVV10 relaxation of the stack in our DFT code, with no result as it stopped with an error, 2 runs: 3,392 to 3,500 s each on 16 vCPUs (AMD EPYC)."]}